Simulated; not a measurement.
{"material": "Ni₃Si on BeTe(110)", "family": "metallic compounds on III–V and II–VI semiconductors", "design": {"semiconductor": "BeTe", "face": "(110)", "contact": "Ni3Si"}, "name": "Ni₃Si on BeTe(110)", "semiconductor": "BeTe", "semiconductor_face": "(110)", "contact": "Ni3Si", "contact_structure": "Cu₃Au type", "contact_space_group": "Pm-3m", "spin": "none, so any magnetic order is left out", "terminating_element": null, "segregated_element": null, "method": "Periodic cells of alternating semiconductor and contact, each with two interfaces and its own orientation of the contact, which takes the strain. The learned potential PET-MAD chose each cell's endings and arrangement. Our DFT code then relaxed all but the semiconductor's middle in r²SCAN (PAW, 480 eV). A barrier joins r²SCAN's Fermi level to the bulk's HSE06 band edges through the electrostatic potential in that middle, with spin–orbit coupling in the valence edge. It and the interface energy are means of the cell's two interfaces. The interface energy is against the bulk semiconductor and the strained contact, whose strain energy is the learned potential's, at the chemical potentials given, which are in the middle of any range that is left free, and against the pure element for any added atoms. That with no reservoir has each cell at the potentials that favour it least, of those that the two crystals allow. A relaxation has settled once its forces are under 0.12 eV/Å and the next step promises under 0.03 eV, or once they are under 0.35 eV/Å and two steps have gained under 0.03 eV.", "check_against_measurements": {"summary": "This method failed its comparison with measurements on such contacts. Against 47 published barriers of cleanly laid contacts on III–V crystals, nearly all pure metals and two on an antimony-covered face, it was 0.30 eV off (root mean square), and 0.19 eV too low on average. The difference between two contacts on one crystal was 0.22 eV off, which is worse than the 0.17 eV of predicting none, though the difference between two semiconductors under one metal did beat that. These compounds, the ordered alloys and interface energies are unchecked. So these values are this method's, and aren't known to be a real contact's.", "properties": {}}, "notes": ["every interface is clean and at 0 K; the search lets the outer 3 to 4 Å of each crystal mix, which for a reactive metal can take up most or all of the contact, as that may be only 11 Å thick", "the search is short and can miss the lowest arrangement, and the barriers have no image lowering or band bending", "the k-mesh is shifted to leave out the zone's centre, so states at a band's very edge aren't sampled; a negative barrier means that the Fermi level lies in the band, and its size is rough", "VASP supplied the band edges' small steps from the k-mesh to the true extrema, and the spin–orbit shift", "the comparison with measurements above has no II–VI crystal; in a separate one, electron barriers on ZnS, ZnTe and CdTe were nearly 0.4 eV too low"], "electron_barrier_eV": 1.54, "hole_barrier_eV": 0.86, "hse06_band_gap_eV": 2.41, "interface_energy_J_per_m2": 1.62, "interface_energy_with_no_reservoir_J_per_m2": 1.81, "values_are": "means over the cells", "cells_without_a_result": 0, "barrier_standard_error_eV": 0.12, "barrier_standard_error_is": "from the difference between a cell's two interfaces", "chemical_potentials_against_the_elements_eV": {"Be": -0.47, "Te": -0.47, "Ni": -0.29, "Si": -0.87}, "cells": [{"contact_face": "(110)", "contact_strains_percent": [0.1, 0.1], "area_angstrom2": 68.0, "formula": "Be39Ni61Si20Te39", "electron_barrier_eV": 1.65, "hole_barrier_eV": 0.76, "interface_energy_J_per_m2": 1.78, "rough_electron_barriers_at_the_semiconductors_upper_and_lower_faces_from_the_field_in_its_middle_eV": [1.53, 1.77], "k_mesh": [4, 4, 1], "largest_force_eV_per_angstrom": 0.073, "relaxation_settled": true, "thickest_mixed_layer_angstrom": 1.5, "contact_atoms": 81, "contact_atoms_over_3.6_angstrom_from_the_semiconductors": 45, "structure_from_the_learned_potential": {"lattice_angstrom": [[4.002, 5.66, 0.0], [-8.005, 5.66, 0.0], [4.316, -0.293, 38.47]], "species": ["Ni", "Si", "Ni", "Ni", "Ni", "Si", "Si", "Si", "Ni", "Ni", "Ni", "Ni", "Ni", "Ni", "Ni", "Ni", "Si", "Si", "Si", "Si", "Ni", "Ni", "Ni", "Be", "Be", "Ni", "Be", "Ni", "Ni", "Te", "Te", "Te", "Te", "Te", "Te", "Be", "Be", "Be", "Be", "Be", "Be", "Te", "Te", "Te", "Te", "Te", "Te", "Be", "Be", "Be", "Te", "Te", "Te", "Be", "Be", "Be", "Te", "Te", "Te", "Be", "Be", "Be", "Te", "Te", "Te", "Be", "Be", "Be", "Te", "Te", "Te", "Be", "Be", "Be", "Te", "Te", "Te", "Be", "Be", "Be", "Te", "Te", "Te", "Be", "Be", "Be", "Te", "Te", "Te", "Be", "Be", "Be", "Be", "Be", "Te", "Te", "Be", "Te", "Te", "Te", "Ni", "Te", "Be", "Be", "Ni", "Ni", "Ni", "Ni", "Ni", "Ni", "Be", "Ni", "Ni", "Ni", "Si", "Si", "Ni", "Si", "Si", "Ni", "Ni", "Ni", "Ni", "Ni", "Ni", "Ni", "Ni", "Si", "Si", "Si", "Si", "Ni", "Ni", "Ni", "Ni", "Ni", "Ni", "Ni", "Ni", "Ni", "Ni", "Ni", "Ni", "Si", "Si", "Si", "Si", "Ni", "Ni", "Ni", "Ni", "Ni", "Ni", "Ni", "Ni", "Ni", "Ni", "Ni", "Ni"], "cartesian_positions_angstrom": [[-0.793, 4.179, -16.473], [3.212, 5.608, -16.406], [-2.78, 9.816, -16.41], [1.205, 6.993, -16.44], [-4.769, 7.016, -16.386], [-2.78, 5.583, -16.381], [-0.784, 8.443, -16.375], [1.219, 2.742, -16.326], [-0.844, 6.349, -15.212], [1.196, 4.891, -15.192], [-2.782, 3.452, -15.18], [-6.848, 6.232, -15.136], [-4.752, 4.91, -15.121], [-0.84, 2.014, -15.136], [-4.78, 9.26, -15.058], [-2.837, 7.732, -14.976], [-0.817, 4.198, -14.182], [-2.635, 9.774, -14.093], [-4.825, 7.14, -14.082], [1.229, 6.936, -14.089], [1.154, 2.693, -13.894], [-2.76, 5.558, -13.846], [-0.697, 8.39, -13.829], [-0.197, 0.88, -13.34], [1.979, 4.654, -13.2], [-0.37, 5.98, -12.834], [-2.191, 7.328, -12.761], [-6.082, 5.896, -12.754], [-1.601, 2.605, -12.705], [-3.997, 4.368, -12.086], [-4.068, 10.153, -11.816], [0.318, 3.901, -11.595], [-2.04, 7.059, -10.179], [1.995, 7.182, -10.131], [-5.934, 7.045, -10.024], [0.028, 5.77, -9.947], [-4.003, 5.638, -9.858], [0.002, 0.17, -9.769], [-2.017, 8.486, -8.047], [-5.999, 8.485, -8.012], [-1.984, 2.824, -8.036], [0.004, 4.27, -7.983], [-3.993, 4.192, -7.968], [-4.012, 9.895, -7.96], [-2.001, 7.075, -6.004], [-6.004, 7.075, -6.004], [-2.001, 1.415, -6.004], [-4.002, 5.66, -6.004], [-8.005, 5.66, -6.004], [0.0, 5.66, -6.004], [-4.002, 4.245, -4.002], [-4.002, 9.905, -4.002], [0.0, 4.245, -4.002], [-2.001, 8.49, -4.002], [-6.004, 8.49, -4.002], [-2.001, 2.83, -4.002], [-2.001, 7.075, -2.001], [-6.004, 7.075, -2.001], [-2.001, 1.415, -2.001], [-4.002, 5.66, -2.001], [-8.005, 5.66, -2.001], [0.0, 5.66, -2.001], [-4.002, 4.245, 0.0], [-4.002, 9.905, 0.0], [0.0, 4.245, 0.0], [-2.001, 8.49, 0.0], [-6.004, 8.49, 0.0], [-2.001, 2.83, 0.0], [-2.001, 7.075, 2.001], [-6.004, 7.075, 2.001], [-2.001, 1.415, 2.001], [-4.002, 5.66, 2.001], [-8.005, 5.66, 2.001], [0.0, 5.66, 2.001], [-4.002, 4.245, 4.002], [-4.002, 9.905, 4.002], [0.0, 4.245, 4.002], [-2.001, 8.49, 4.002], [-6.004, 8.49, 4.002], [-2.001, 2.83, 4.002], [-2.001, 7.075, 6.004], [-6.004, 7.075, 6.004], [-2.001, 1.415, 6.004], [-4.002, 5.66, 6.004], [-8.005, 5.66, 6.004], [0.0, 5.66, 6.004], [-4.049, 9.811, 7.91], [-3.966, 4.225, 7.976], [0.002, 4.325, 8.092], [1.907, 2.837, 7.98], [-1.984, 8.507, 7.997], [-1.946, 2.838, 8.044], [-4.119, 11.253, 9.774], [-3.986, 5.788, 9.789], [-6.116, 6.954, 9.898], [-1.965, 7.182, 10.052], [0.067, 5.802, 10.109], [-1.909, 1.507, 10.13], [-4.288, 9.66, 11.859], [-4.079, 4.922, 12.076], [-0.643, 2.306, 12.256], [-0.151, 4.737, 12.369], [-6.618, 6.862, 12.352], [-2.304, 8.071, 12.427], [-6.252, 4.614, 13.311], [-4.433, 7.282, 13.386], [1.669, 3.188, 13.415], [-2.21, 5.849, 13.551], [3.643, 5.893, 13.55], [-0.216, 8.674, 13.673], [1.781, 7.348, 13.67], [1.397, 5.356, 14.567], [-2.434, 8.105, 14.66], [-0.414, 2.46, 14.692], [-6.434, 6.736, 14.685], [-0.475, 6.718, 14.803], [-4.407, 5.274, 14.799], [-4.464, 9.495, 14.77], [-2.429, 3.879, 14.867], [-2.528, 10.276, 15.834], [1.501, 7.449, 15.897], [-0.482, 4.582, 15.941], [-4.46, 7.437, 15.914], [1.55, 3.227, 15.924], [3.432, 5.985, 15.949], [-2.453, 6.026, 15.998], [-0.528, 8.849, 16.047], [-2.478, 8.128, 17.184], [1.522, 5.299, 17.15], [-4.469, 5.308, 17.168], [-0.47, 2.468, 17.147], [-4.457, 9.534, 17.185], [-0.446, 6.701, 17.2], [-6.494, 6.721, 17.105], [-2.47, 3.875, 17.219], [-2.433, 10.254, 18.338], [1.547, 7.407, 18.405], [-4.488, 7.399, 18.386], [-0.468, 4.59, 18.419], [-0.454, 8.817, 18.453], [3.546, 6.005, 18.387], [-2.464, 6.005, 18.428], [1.521, 3.17, 18.376], [-0.458, 6.714, 19.634], [-4.471, 9.544, 19.586], [-2.467, 3.876, 19.646], [-6.471, 6.706, 19.589], [-2.482, 8.134, 19.623], [1.533, 5.294, 19.628], [-4.462, 5.29, 19.639], [-0.478, 2.472, 19.624], [-0.488, 8.828, 20.889], [3.536, 6.013, 20.82], [-2.458, 6.019, 20.872], [1.526, 3.159, 20.824], [1.548, 7.404, 20.9], [-2.479, 10.244, 20.807], [-0.463, 4.592, 20.87], [-4.464, 7.416, 20.854]]}, "structure_relaxed_in_r2scan": {"lattice_angstrom": [[4.002, 5.66, 0.0], [-8.005, 5.66, 0.0], [4.331, -0.255, 38.476]], "species": ["Ni", "Si", "Ni", "Ni", "Ni", "Si", "Si", "Si", "Ni", "Ni", "Ni", "Ni", "Ni", "Ni", "Ni", "Ni", "Si", "Si", "Si", "Si", "Ni", "Ni", "Ni", "Be", "Be", "Ni", "Be", "Ni", "Ni", "Te", "Te", "Te", "Te", "Te", "Te", "Be", "Be", "Be", "Be", "Be", "Be", "Te", "Te", "Te", "Te", "Te", "Te", "Be", "Be", "Be", "Te", "Te", "Te", "Be", "Be", "Be", "Te", "Te", "Te", "Be", "Be", "Be", "Te", "Te", "Te", "Be", "Be", "Be", "Te", "Te", "Te", "Be", "Be", "Be", "Te", "Te", "Te", "Be", "Be", "Be", "Te", "Te", "Te", "Be", "Be", "Be", "Te", "Te", "Te", "Be", "Be", "Be", "Be", "Be", "Te", "Te", "Be", "Te", "Te", "Te", "Ni", "Te", "Be", "Be", "Ni", "Ni", "Ni", "Ni", "Ni", "Ni", "Be", "Ni", "Ni", "Ni", "Si", "Si", "Ni", "Si", "Si", "Ni", "Ni", "Ni", "Ni", "Ni", "Ni", "Ni", "Ni", "Si", "Si", "Si", "Si", "Ni", "Ni", "Ni", "Ni", "Ni", "Ni", "Ni", "Ni", "Ni", "Ni", "Ni", "Ni", "Si", "Si", "Si", "Si", "Ni", "Ni", "Ni", "Ni", "Ni", "Ni", "Ni", "Ni", "Ni", "Ni", "Ni", "Ni"], "cartesian_positions_angstrom": [[-0.805, 4.163, -16.478], [3.191, 5.578, -16.429], [-2.781, 9.788, -16.402], [1.197, 6.965, -16.442], [-4.785, 7.006, -16.406], [-2.789, 5.575, -16.421], [-0.802, 8.412, -16.422], [1.213, 2.727, -16.35], [-0.849, 6.332, -15.251], [1.173, 4.866, -15.184], [-2.798, 3.436, -15.212], [-6.868, 6.204, -15.171], [-4.765, 4.902, -15.118], [-0.854, 2.003, -15.147], [-4.795, 9.25, -15.062], [-2.869, 7.726, -15.0], [-0.832, 4.167, -14.186], [-2.665, 9.763, -14.092], [-4.863, 7.121, -14.127], [1.223, 6.954, -14.1], [1.128, 2.658, -13.912], [-2.727, 5.533, -13.903], [-0.728, 8.373, -13.891], [-0.191, 0.805, -13.401], [2.0, 4.606, -13.212], [-0.372, 5.962, -12.891], [-2.189, 7.305, -12.791], [-6.105, 5.894, -12.774], [-1.445, 2.482, -12.696], [-4.051, 4.395, -12.161], [-4.062, 10.156, -11.782], [0.352, 3.94, -11.575], [-2.034, 7.06, -10.166], [2.011, 7.182, -10.112], [-5.937, 7.06, -9.991], [0.035, 5.77, -9.913], [-3.995, 5.671, -9.87], [0.01, 0.183, -9.75], [-2.013, 8.482, -8.047], [-5.993, 8.495, -7.998], [-1.98, 2.84, -8.031], [0.013, 4.274, -7.967], [-3.994, 4.198, -7.984], [-4.004, 9.898, -7.953], [-2.001, 7.075, -6.004], [-6.004, 7.075, -6.004], [-2.001, 1.415, -6.004], [-4.002, 5.66, -6.004], [-8.005, 5.66, -6.004], [0.0, 5.66, -6.004], [-4.002, 4.245, -4.002], [-4.002, 9.905, -4.002], [0.0, 4.245, -4.002], [-2.001, 8.49, -4.002], [-6.004, 8.49, -4.002], [-2.001, 2.83, -4.002], [-2.001, 7.075, -2.001], [-6.004, 7.075, -2.001], [-2.001, 1.415, -2.001], [-4.002, 5.66, -2.001], [-8.005, 5.66, -2.001], [0.0, 5.66, -2.001], [-4.002, 4.245, 0.0], [-4.002, 9.905, 0.0], [0.0, 4.245, 0.0], [-2.001, 8.49, 0.0], [-6.004, 8.49, 0.0], [-2.001, 2.83, 0.0], [-2.001, 7.075, 2.001], [-6.004, 7.075, 2.001], [-2.001, 1.415, 2.001], [-4.002, 5.66, 2.001], [-8.005, 5.66, 2.001], [0.0, 5.66, 2.001], [-4.002, 4.245, 4.002], [-4.002, 9.905, 4.002], [0.0, 4.245, 4.002], [-2.001, 8.49, 4.002], [-6.004, 8.49, 4.002], [-2.001, 2.83, 4.002], [-2.001, 7.075, 6.004], [-6.004, 7.075, 6.004], [-2.001, 1.415, 6.004], [-4.002, 5.66, 6.004], [-8.005, 5.66, 6.004], [0.0, 5.66, 6.004], [-4.041, 9.804, 7.91], [-3.968, 4.225, 7.978], [0.0, 4.3, 8.071], [1.918, 2.827, 7.982], [-1.977, 8.494, 8.002], [-1.957, 2.825, 8.041], [-4.11, 11.248, 9.774], [-3.99, 5.785, 9.8], [-6.121, 6.951, 9.911], [-1.966, 7.156, 10.054], [0.049, 5.759, 10.088], [-1.93, 1.466, 10.121], [-4.267, 9.612, 11.878], [-4.074, 4.848, 12.066], [-0.638, 2.258, 12.193], [-0.173, 4.692, 12.373], [-6.613, 6.906, 12.394], [-2.246, 8.023, 12.482], [-6.254, 4.606, 13.315], [-4.436, 7.339, 13.385], [1.653, 3.228, 13.383], [-2.232, 5.852, 13.542], [3.666, 5.882, 13.57], [-0.233, 8.67, 13.689], [1.81, 7.339, 13.653], [1.39, 5.379, 14.573], [-2.44, 8.139, 14.667], [-0.417, 2.503, 14.652], [-6.416, 6.76, 14.708], [-0.501, 6.723, 14.823], [-4.408, 5.304, 14.781], [-4.497, 9.498, 14.799], [-2.444, 3.911, 14.888], [-2.534, 10.314, 15.822], [1.491, 7.485, 15.867], [-0.482, 4.588, 15.961], [-4.447, 7.454, 15.931], [1.548, 3.223, 15.917], [3.436, 6.029, 15.94], [-2.456, 6.036, 15.99], [-0.528, 8.885, 16.049], [-2.481, 8.154, 17.189], [1.522, 5.314, 17.13], [-4.481, 5.325, 17.177], [-0.473, 2.482, 17.135], [-4.453, 9.567, 17.179], [-0.448, 6.728, 17.191], [-6.492, 6.738, 17.119], [-2.468, 3.892, 17.228], [-2.432, 10.267, 18.34], [1.548, 7.417, 18.393], [-4.492, 7.428, 18.399], [-0.475, 4.624, 18.436], [-0.454, 8.833, 18.459], [3.544, 6.02, 18.385], [-2.472, 6.036, 18.416], [1.517, 3.204, 18.363], [-0.465, 6.733, 19.623], [-4.475, 9.563, 19.583], [-2.467, 3.897, 19.646], [-6.476, 6.727, 19.573], [-2.482, 8.154, 19.637], [1.53, 5.312, 19.626], [-4.461, 5.31, 19.636], [-0.478, 2.497, 19.602], [-0.478, 8.854, 20.892], [3.545, 6.035, 20.803], [-2.454, 6.027, 20.865], [1.529, 3.164, 20.814], [1.55, 7.425, 20.889], [-2.476, 10.266, 20.812], [-0.454, 4.605, 20.892], [-4.455, 7.428, 20.869]]}}, {"contact_face": "(100)", "contact_strains_percent": [0.1, -5.7], "area_angstrom2": 68.0, "formula": "Be42Ni82Si24Te42", "electron_barrier_eV": 1.44, "hole_barrier_eV": 0.97, "interface_energy_J_per_m2": 1.46, "rough_electron_barriers_at_the_semiconductors_upper_and_lower_faces_from_the_field_in_its_middle_eV": [1.64, 1.24], "k_mesh": [4, 4, 1], "largest_force_eV_per_angstrom": 0.037, "relaxation_settled": true, "thickest_mixed_layer_angstrom": 0.5, "contact_atoms": 106, "contact_atoms_over_3.6_angstrom_from_the_semiconductors": 69, "structure_from_the_learned_potential": {"lattice_angstrom": [[4.002, 5.66, 0.0], [-8.005, 5.66, 0.0], [0.506, -4.528, 43.902]], "species": ["Si", "Si", "Ni", "Ni", "Si", "Si", "Si", "Si", "Ni", "Ni", "Ni", "Ni", "Ni", "Ni", "Ni", "Ni", "Ni", "Ni", "Ni", "Ni", "Ni", "Ni", "Ni", "Be", "Be", "Be", "Te", "Te", "Te", "Ni", "Te", "Te", "Te", "Be", "Be", "Be", "Be", "Be", "Be", "Te", "Te", "Te", "Te", "Te", "Te", "Be", "Be", "Be", "Te", "Te", "Te", "Be", "Be", "Be", "Te", "Te", "Te", "Be", "Be", "Be", "Te", "Te", "Te", "Be", "Be", "Be", "Te", "Te", "Te", "Be", "Be", "Be", "Te", "Te", "Te", "Be", "Be", "Be", "Te", "Te", "Te", "Be", "Be", "Be", "Te", "Te", "Te", "Be", "Be", "Be", "Be", "Be", "Be", "Te", "Te", "Te", "Be", "Be", "Be", "Te", "Te", "Te", "Te", "Te", "Te", "Be", "Be", "Ni", "Ni", "Ni", "Ni", "Ni", "Ni", "Ni", "Ni", "Ni", "Ni", "Be", "Si", "Si", "Ni", "Si", "Ni", "Si", "Ni", "Ni", "Si", "Si", "Ni", "Ni", "Ni", "Ni", "Ni", "Ni", "Ni", "Ni", "Ni", "Ni", "Ni", "Ni", "Ni", "Ni", "Si", "Si", "Si", "Si", "Si", "Si", "Ni", "Ni", "Ni", "Ni", "Ni", "Ni", "Ni", "Ni", "Ni", "Ni", "Ni", "Ni", "Ni", "Ni", "Ni", "Ni", "Ni", "Ni", "Si", "Si", "Si", "Si", "Si", "Si", "Ni", "Ni", "Ni", "Ni", "Ni", "Ni", "Ni", "Ni", "Ni", "Ni", "Ni", "Ni", "Ni", "Ni", "Ni", "Ni", "Ni", "Ni"], "cartesian_positions_angstrom": [[-0.558, 6.328, -15.751], [-3.166, 8.116, -15.668], [-2.881, 5.755, -15.701], [-0.875, 8.716, -15.699], [2.127, 4.407, -15.593], [0.139, 1.571, -15.566], [-2.542, 3.466, -15.615], [-5.203, 5.351, -15.598], [-0.272, 4.013, -15.585], [-3.468, 10.416, -15.563], [1.725, 6.819, -15.555], [-5.46, 7.674, -15.535], [-1.821, 7.199, -14.061], [-1.077, 2.435, -13.84], [0.508, 5.608, -13.85], [-6.647, 6.374, -13.833], [2.955, 5.659, -13.854], [1.298, 3.176, -13.828], [-4.259, 8.831, -13.742], [0.444, 8.134, -13.735], [-1.924, 4.757, -13.712], [-4.16, 6.385, -13.703], [-1.828, 9.672, -13.668], [1.67, 6.904, -12.472], [-5.484, 7.609, -12.416], [-2.85, 7.81, -12.322], [-3.88, 4.435, -12.183], [-3.622, 10.47, -12.062], [-0.163, 4.041, -12.034], [-0.594, 6.62, -11.956], [-2.123, 7.114, -10.022], [2.006, 6.999, -10.011], [-5.918, 7.132, -9.985], [-0.022, 5.658, -9.984], [-4.024, 5.6, -9.93], [-7.92, 5.766, -9.828], [-2.009, 2.811, -8.006], [-5.984, 8.533, -7.982], [-1.995, 8.505, -7.968], [-0.029, 4.233, -8.02], [-3.998, 4.201, -7.994], [-3.973, 9.905, -7.975], [-2.001, 7.075, -6.004], [-6.004, 7.075, -6.004], [-2.001, 1.415, -6.004], [-4.002, 5.66, -6.004], [-8.005, 5.66, -6.004], [0.0, 5.66, -6.004], [-4.002, 4.245, -4.002], [-4.002, 9.905, -4.002], [0.0, 4.245, -4.002], [-2.001, 8.49, -4.002], [-6.004, 8.49, -4.002], [-2.001, 2.83, -4.002], [-2.001, 7.075, -2.001], [-6.004, 7.075, -2.001], [-2.001, 1.415, -2.001], [-4.002, 5.66, -2.001], [-8.005, 5.66, -2.001], [0.0, 5.66, -2.001], [-4.002, 4.245, 0.0], [-4.002, 9.905, 0.0], [0.0, 4.245, 0.0], [-2.001, 8.49, 0.0], [-6.004, 8.49, 0.0], [-2.001, 2.83, 0.0], [-2.001, 7.075, 2.001], [-6.004, 7.075, 2.001], [-2.001, 1.415, 2.001], [-4.002, 5.66, 2.001], [-8.005, 5.66, 2.001], [0.0, 5.66, 2.001], [-4.002, 4.245, 4.002], [-4.002, 9.905, 4.002], [0.0, 4.245, 4.002], [-2.001, 8.49, 4.002], [-6.004, 8.49, 4.002], [-2.001, 2.83, 4.002], [-2.001, 7.075, 6.004], [-6.004, 7.075, 6.004], [-2.001, 1.415, 6.004], [-4.002, 5.66, 6.004], [-8.005, 5.66, 6.004], [0.0, 5.66, 6.004], [-4.005, 4.243, 8.005], [-3.988, 9.921, 8.016], [-0.016, 4.233, 8.015], [-5.994, 8.509, 7.986], [-2.023, 2.821, 7.988], [-1.996, 8.482, 8.014], [-3.972, 11.396, 9.984], [-0.051, 5.654, 10.012], [-3.998, 5.611, 10.044], [1.962, 7.026, 9.962], [-5.96, 7.099, 9.983], [-2.017, 7.066, 10.035], [-5.947, 8.64, 11.837], [-2.141, 2.858, 11.832], [-1.945, 8.572, 11.94], [-0.07, 4.159, 12.012], [-3.929, 10.029, 12.008], [-4.009, 4.334, 12.111], [1.673, 7.102, 14.023], [-5.724, 7.692, 14.084], [-2.006, 7.47, 14.329], [-3.649, 10.649, 14.407], [-0.442, 4.266, 14.44], [-4.031, 6.888, 15.721], [-1.833, 5.382, 15.747], [0.01, 7.973, 15.728], [-2.239, 9.492, 15.786], [3.039, 6.073, 15.811], [0.632, 5.557, 15.805], [-1.519, 2.908, 15.813], [-4.691, 9.304, 15.807], [0.898, 3.127, 15.827], [-6.564, 6.273, 15.831], [-4.022, 4.594, 15.871], [1.971, 4.6, 17.468], [-0.035, 1.77, 17.486], [-0.418, 4.204, 17.525], [-0.749, 6.522, 17.554], [-3.665, 10.667, 17.537], [-3.311, 8.332, 17.563], [-5.609, 7.816, 17.562], [1.552, 7.028, 17.568], [-5.376, 5.504, 17.633], [-2.682, 3.682, 17.632], [-3.112, 5.96, 17.683], [-0.942, 8.88, 17.686], [-1.695, 5.062, 19.396], [0.98, 3.194, 19.248], [-4.379, 6.952, 19.437], [0.318, 7.898, 19.442], [2.956, 6.001, 19.269], [-2.37, 9.788, 19.386], [-4.033, 4.595, 19.481], [-1.338, 2.701, 19.337], [-6.729, 6.492, 19.337], [-2.03, 7.424, 19.362], [0.629, 5.546, 19.328], [-4.697, 9.306, 19.32], [-2.68, 3.639, 21.165], [-0.028, 1.762, 21.13], [-5.384, 5.554, 21.16], [-0.68, 6.476, 21.155], [1.974, 4.596, 21.109], [-3.383, 8.375, 21.149], [-3.006, 6.023, 21.178], [-0.329, 4.1, 21.133], [-5.748, 7.93, 21.13], [-1.06, 8.826, 21.175], [1.68, 6.924, 21.142], [-3.732, 10.743, 21.129], [-1.699, 5.064, 22.937], [0.979, 3.173, 22.95], [-4.38, 6.96, 22.906], [0.3, 7.898, 22.922], [2.981, 6.001, 22.954], [-2.376, 9.79, 22.92], [-4.04, 4.598, 22.937], [-1.358, 2.703, 22.921], [-6.703, 6.481, 22.932], [-2.04, 7.428, 22.956], [0.642, 5.533, 22.912], [-4.701, 9.31, 22.928], [-2.714, 3.665, 24.695], [-0.015, 1.753, 24.701], [-5.364, 5.532, 24.724], [-0.71, 6.484, 24.707], [1.984, 4.588, 24.704], [-3.364, 8.37, 24.742], [-3.075, 6.042, 24.728], [-0.357, 4.123, 24.69], [-5.661, 7.876, 24.734], [-1.062, 8.851, 24.731], [1.62, 6.956, 24.689], [-3.664, 10.694, 24.73], [-1.713, 5.068, 26.435], [0.97, 3.177, 26.467], [-4.354, 6.956, 26.609], [0.294, 7.899, 26.477], [2.981, 6.008, 26.434], [-2.371, 9.77, 26.596], [-4.048, 4.594, 26.516], [-1.375, 2.711, 26.43], [-6.677, 6.47, 26.506], [-2.03, 7.418, 26.558], [0.633, 5.537, 26.454], [-4.702, 9.312, 26.541]]}, "structure_relaxed_in_r2scan": {"lattice_angstrom": [[4.002, 5.66, 0.0], [-8.005, 5.66, 0.0], [0.505, -4.526, 43.917]], "species": ["Si", "Si", "Ni", "Ni", "Si", "Si", "Si", "Si", "Ni", "Ni", "Ni", "Ni", "Ni", "Ni", "Ni", "Ni", "Ni", "Ni", "Ni", "Ni", "Ni", "Ni", "Ni", "Be", "Be", "Be", "Te", "Te", "Te", "Ni", "Te", "Te", "Te", "Be", "Be", "Be", "Be", "Be", "Be", "Te", "Te", "Te", "Te", "Te", "Te", "Be", "Be", "Be", "Te", "Te", "Te", "Be", "Be", "Be", "Te", "Te", "Te", "Be", "Be", "Be", "Te", "Te", "Te", "Be", "Be", "Be", "Te", "Te", "Te", "Be", "Be", "Be", "Te", "Te", "Te", "Be", "Be", "Be", "Te", "Te", "Te", "Be", "Be", "Be", "Te", "Te", "Te", "Be", "Be", "Be", "Be", "Be", "Be", "Te", "Te", "Te", "Be", "Be", "Be", "Te", "Te", "Te", "Te", "Te", "Te", "Be", "Be", "Ni", "Ni", "Ni", "Ni", "Ni", "Ni", "Ni", "Ni", "Ni", "Ni", "Be", "Si", "Si", "Ni", "Si", "Ni", "Si", "Ni", "Ni", "Si", "Si", "Ni", "Ni", "Ni", "Ni", "Ni", "Ni", "Ni", "Ni", "Ni", "Ni", "Ni", "Ni", "Ni", "Ni", "Si", "Si", "Si", "Si", "Si", "Si", "Ni", "Ni", "Ni", "Ni", "Ni", "Ni", "Ni", "Ni", "Ni", "Ni", "Ni", "Ni", "Ni", "Ni", "Ni", "Ni", "Ni", "Ni", "Si", "Si", "Si", "Si", "Si", "Si", "Ni", "Ni", "Ni", "Ni", "Ni", "Ni", "Ni", "Ni", "Ni", "Ni", "Ni", "Ni", "Ni", "Ni", "Ni", "Ni", "Ni", "Ni"], "cartesian_positions_angstrom": [[-0.556, 6.316, -15.781], [-3.169, 8.113, -15.668], [-2.867, 5.768, -15.704], [-0.896, 8.703, -15.698], [2.117, 4.412, -15.6], [0.133, 1.568, -15.569], [-2.559, 3.481, -15.628], [-5.191, 5.339, -15.599], [-0.286, 4.009, -15.58], [-3.45, 10.408, -15.553], [1.719, 6.845, -15.554], [-5.457, 7.666, -15.531], [-1.8, 7.181, -14.073], [-1.076, 2.444, -13.826], [0.49, 5.62, -13.868], [-6.639, 6.367, -13.829], [2.945, 5.666, -13.876], [1.302, 3.174, -13.838], [-4.271, 8.854, -13.741], [0.463, 8.17, -13.733], [-1.916, 4.754, -13.712], [-4.162, 6.415, -13.71], [-1.857, 9.641, -13.651], [1.655, 6.896, -12.487], [-5.489, 7.615, -12.421], [-2.843, 7.761, -12.359], [-3.894, 4.47, -12.207], [-3.643, 10.501, -12.101], [-0.148, 4.059, -12.058], [-0.62, 6.644, -11.962], [-2.119, 7.113, -10.002], [2.016, 7.011, -9.989], [-5.918, 7.123, -9.968], [-0.025, 5.701, -9.986], [-4.019, 5.6, -9.934], [-7.924, 5.772, -9.821], [-2.001, 2.815, -8.005], [-5.986, 8.53, -7.984], [-1.993, 8.504, -7.972], [-0.021, 4.242, -8.021], [-3.993, 4.202, -7.984], [-3.973, 9.907, -7.97], [-2.001, 7.075, -6.004], [-6.004, 7.075, -6.004], [-2.001, 1.415, -6.004], [-4.002, 5.66, -6.004], [-8.005, 5.66, -6.004], [0.0, 5.66, -6.004], [-4.002, 4.245, -4.002], [-4.002, 9.905, -4.002], [0.0, 4.245, -4.002], [-2.001, 8.49, -4.002], [-6.004, 8.49, -4.002], [-2.001, 2.83, -4.002], [-2.001, 7.075, -2.001], [-6.004, 7.075, -2.001], [-2.001, 1.415, -2.001], [-4.002, 5.66, -2.001], [-8.005, 5.66, -2.001], [0.0, 5.66, -2.001], [-4.002, 4.245, 0.0], [-4.002, 9.905, 0.0], [0.0, 4.245, 0.0], [-2.001, 8.49, 0.0], [-6.004, 8.49, 0.0], [-2.001, 2.83, 0.0], [-2.001, 7.075, 2.001], [-6.004, 7.075, 2.001], [-2.001, 1.415, 2.001], [-4.002, 5.66, 2.001], [-8.005, 5.66, 2.001], [0.0, 5.66, 2.001], [-4.002, 4.245, 4.002], [-4.002, 9.905, 4.002], [0.0, 4.245, 4.002], [-2.001, 8.49, 4.002], [-6.004, 8.49, 4.002], [-2.001, 2.83, 4.002], [-2.001, 7.075, 6.004], [-6.004, 7.075, 6.004], [-2.001, 1.415, 6.004], [-4.002, 5.66, 6.004], [-8.005, 5.66, 6.004], [0.0, 5.66, 6.004], [-4.005, 4.245, 7.994], [-3.986, 9.92, 8.006], [-0.014, 4.233, 8.006], [-5.993, 8.509, 7.994], [-2.022, 2.824, 7.992], [-1.995, 8.484, 8.015], [-3.968, 11.387, 9.98], [-0.048, 5.652, 10.005], [-3.996, 5.606, 10.032], [1.969, 7.024, 9.96], [-5.958, 7.098, 9.983], [-2.015, 7.064, 10.019], [-5.951, 8.645, 11.838], [-2.125, 2.871, 11.816], [-1.945, 8.569, 11.931], [-0.068, 4.167, 11.99], [-3.926, 10.015, 11.992], [-4.004, 4.322, 12.074], [1.683, 7.119, 14.048], [-5.736, 7.704, 14.112], [-2.014, 7.469, 14.314], [-3.642, 10.645, 14.402], [-0.45, 4.278, 14.436], [-4.029, 6.877, 15.693], [-1.834, 5.406, 15.754], [0.002, 7.987, 15.701], [-2.234, 9.478, 15.782], [3.044, 6.082, 15.817], [0.626, 5.571, 15.791], [-1.53, 2.93, 15.806], [-4.683, 9.302, 15.786], [0.89, 3.128, 15.832], [-6.552, 6.26, 15.818], [-4.019, 4.597, 15.894], [1.97, 4.599, 17.464], [-0.038, 1.77, 17.491], [-0.413, 4.215, 17.512], [-0.77, 6.536, 17.555], [-3.665, 10.653, 17.52], [-3.294, 8.319, 17.558], [-5.589, 7.806, 17.544], [1.53, 7.047, 17.55], [-5.386, 5.498, 17.655], [-2.676, 3.691, 17.655], [-3.141, 5.956, 17.683], [-0.917, 8.892, 17.685], [-1.699, 5.068, 19.383], [0.99, 3.2, 19.224], [-4.382, 6.948, 19.453], [0.318, 7.901, 19.456], [2.947, 5.997, 19.239], [-2.367, 9.788, 19.377], [-4.033, 4.595, 19.502], [-1.326, 2.702, 19.333], [-6.742, 6.496, 19.328], [-2.034, 7.427, 19.349], [0.622, 5.55, 19.325], [-4.688, 9.303, 19.318], [-2.684, 3.642, 21.169], [-0.03, 1.764, 21.137], [-5.386, 5.553, 21.162], [-0.683, 6.48, 21.153], [1.971, 4.595, 21.106], [-3.387, 8.374, 21.15], [-2.992, 6.028, 21.191], [-0.333, 4.101, 21.127], [-5.758, 7.936, 21.125], [-1.073, 8.824, 21.186], [1.692, 6.92, 21.137], [-3.735, 10.748, 21.122], [-1.696, 5.067, 22.953], [0.981, 3.177, 22.952], [-4.386, 6.961, 22.906], [0.299, 7.898, 22.92], [2.981, 5.999, 22.961], [-2.377, 9.796, 22.93], [-4.039, 4.599, 22.944], [-1.358, 2.704, 22.925], [-6.708, 6.485, 22.934], [-2.044, 7.432, 22.974], [0.642, 5.535, 22.905], [-4.7, 9.311, 22.931], [-2.714, 3.668, 24.702], [-0.021, 1.758, 24.705], [-5.368, 5.529, 24.728], [-0.714, 6.484, 24.717], [1.981, 4.589, 24.712], [-3.368, 8.375, 24.748], [-3.089, 6.051, 24.741], [-0.347, 4.13, 24.694], [-5.662, 7.871, 24.746], [-1.059, 8.853, 24.746], [1.609, 6.955, 24.691], [-3.662, 10.696, 24.742], [-1.72, 5.064, 26.439], [0.958, 3.175, 26.484], [-4.342, 6.976, 26.644], [0.3, 7.905, 26.497], [2.981, 6.021, 26.438], [-2.385, 9.753, 26.622], [-4.066, 4.605, 26.538], [-1.38, 2.717, 26.429], [-6.661, 6.463, 26.52], [-2.016, 7.414, 26.571], [0.632, 5.539, 26.483], [-4.72, 9.323, 26.545]]}}], "notes_on_the_results": {"notes": ["the search could add or remove atoms at the chemical potentials given, as if from a reservoir, and the interface energy includes what that gained; had the two crystals been their only source, with pure elements left over, the same cells would give 1.81 J/m², or less if those elements reacted in turn"]}, "run_times": ["structure search with the learned potential PET-MAD, 3 runs (123 to 190 atoms): 690 to 1,054 s each on 16 vCPUs (AMD EPYC).", "r²SCAN relaxation in our DFT code, 2 runs (159 to 190 atoms): 302 to 307 s each on 16 vCPUs (AMD EPYC).", "r²SCAN single point in our DFT code (159 atoms): 3,342 s on 16 vCPUs (Intel Xeon).", "r²SCAN single point in our DFT code (190 atoms): 231 s on 60 vCPUs (Intel Xeon)."]}